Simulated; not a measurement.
{"formula": "Ca3Cu2Zn2Si4", "space_group": "Immm", "property": "Bader charges", "method": {"name": "r²SCAN, with Bader's analysis of the density", "program": "our DFT code", "known_error": "In our tests on over 100 crystals, our DFT code's and VASP's mean charges of an element differed by 0.01 e in the median, and by about 0.3 e at most, in perchlorates, where our DFT code's match a calculation with all the electrons."}, "notes": ["Sites are numbered by element in the order of the structure's list, and are given only where an element's atoms differ by 0.05 e or more.", "A Bader charge is not an oxidation state: in a salt it's usually smaller, and in an alloy it also counts how the atoms share the space.", "Our own script averages the atoms' charges, and gives any maximum of the density on a bond between two like atoms of a non-metal or metalloid to those atoms.", "Electrons between the atoms, as in an electride, count as an atom's unless the density has a maximum there."], "structure": {"cell": {"a": 4.143, "b": 4.114, "c": 24.169}, "sites": [["Ca", "2a", 0, 0, 0], ["Ca", "4j", 0.5, 0, 0.3475], ["Cu", "4i", 0, 0, 0.2506], ["Zn", "4j", 0.5, 0, 0.0983], ["Si", "4i", 0, 0, 0.4512], ["Si", "4j", 0.5, 0, 0.198]], "relaxed_in": "r²SCAN", "starting_structure": "a calculated one from the Open Quantum Materials Database"}, "values": {"mean_charges_e": {"Ca": 1.4, "Cu": -0.3, "Zn": -0.39, "Si": -0.7}, "charges_of_unlike_sites_e": {"Si1": -0.86, "Si2": -0.54}, "mean_basin_volumes_Å3": {"Ca": 13.7, "Cu": 15.2, "Zn": 20.8, "Si": 23.2}}, "ground_state": {"method": "r²SCAN", "program": "our DFT code", "energy_above_hull_meV_per_atom": 42, "magnetic_order": "none"}, "run_times": {"this_property": ["Our DFT code, r²SCAN single point with Bader charges (11 atoms, 480 k-points): 18 s on 16 vCPUs (Intel Xeon)."]}}